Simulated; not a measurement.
{"formula": "AgBO2", "space_group": "Cc", "property": "point defect", "of": {"defect": "Ge on B's site"}, "method": {"name": "r²SCAN supercell at one k-point, searched from several starting structures in PBEsol, corrected for its size, and set against HSE06's band edges", "program": "VASP 6.6.1, with our DFT code for the band edges and the permittivity, and pydefect 0.10.1 for the correction", "known_error": "Twenty donors' levels were 0.15 eV from measured ones on average, but the seven deeper than 0.1 eV were 0.4 off and the worst 1.4, and localised holes were up to 0.8 eV too deep; formation energies were 0.5 eV off for Schottky and Frenkel pairs, nearly all in halides, and a like calculation of neutral oxygen vacancies was 0.8 eV off."}, "notes": ["Charges from +1 to −1 were calculated, in a supercell of 72 atoms whose images lie 10.4 Å apart. There, at one mean-value k-point, away from Γ, VASP relaxed ten defect structures with PBEsol, and then, with r²SCAN, the best at each charge that the defect held. A relaxation stops, often at its first step in the second functional, once it is predicted to gain under 4 meV more in the first or 8 meV in the second, and that gain is counted. One that runs out of steps may have up to 50 meV left. The size correction (after Kumagai and Oba) uses a static permittivity of 4.4 to 7.5 by axis.", "The remaining notes are on the crystal's structure and ground state.", "r²SCAN puts Cu's and Ag's filled d levels too high, so such a compound's gap is typically 0.8 to 1.5 eV too narrow, and can close."], "caution": "Some of these results are doubtful; see the notes after them.", "values": {"host_band_gap_eV": 2.77, "stable_charges": [0, -1], "further_charges_may_be_stable": true, "transition_levels": [{"charges": "0/-1", "above_valence_band_eV": 1.15, "below_conduction_band_eV": 1.63, "kind": "hole localised at the defect"}], "formation_energy_with_fermi_level_at_valence_band_top_eV": {"0": 2.29, "-1": 3.44}, "formation_energy_with_fermi_level_in_mid_gap_eV": 2.05, "growth_for_these_energies": {"chemical_potentials_from_elements_at_0_K_eV": {"Ge": -4.85, "B": -5.99}, "in_equilibrium_with": ["the phases into which the crystal would decompose, in its place", "solid Ag₃B₅O₉ from the Materials Project", "solid Ag₃BO₃ from the Materials Project", "solid Ag₃O from the Materials Project", "solid Ag₅GeO₄ from the Materials Project"]}, "unpaired_electrons": {"0": 1, "-1": 0}}, "structure": {"cell": {"a": 4.263, "b": 12.31, "c": 4.413, "beta": 99.51}, "sites": [["Ag", "4a", 0, 0.2405, 0], ["B", "4a", 0.1445, 0.0493, 0.6115], ["O", "4a", 0.0832, 0.0366, 0.2938], ["O", "4a", 0.2612, 0.1445, 0.7315]], "relaxed_in": "r²SCAN", "starting_structure": "a calculated one from the Open Quantum Materials Database"}, "ground_state": {"method": "r²SCAN", "program": "our DFT code", "energy_above_hull_meV_per_atom": 63, "magnetic_order": "none"}, "notes_on_the_results": {"notes": ["Aligned by the mean electrostatic potential, HSE06's valence-band top lies 0.68 eV below r²SCAN's, and its conduction-band bottom 0.42 eV above r²SCAN's, whose gap is 1.68 eV with the supercell's settings. Unless it is said below, a deep level stays put while those edges move, so its depth changes by that edge's shift.", "At the level (0/−1) the hole is localised on and around one Ag (one with 2 O neighbours). Its energy is taken from the orbital that it empties, in the distorted cell with that orbital filled, since r²SCAN would spread it out, and moves with the valence-band top from r²SCAN to HSE06. In our tests holes that spread this far over their neighbours came out 0.2 to 0.3 eV too deep in a cell of the usual size. It isn't known whether the defect can turn positive, since no starting structure put a second hole into the first one's distortion.", "At a charge of −1, it has 3 O at 1.83 to 1.85 Å, where B had 3 O at 1.35 to 1.39 Å, and lies 1.0 Å off the site, and one O atom has moved 0.9 Å away from the defect's site. At a charge of 0 the defect has the localised hole. 26% of its orbital is on one Ag, with 20% on one Ge, 20% in all on two O and 8% on another Ag nearby. The first Ag's 2 bonds to O, of 2.31 Å, shorten by between 0.11 and 0.15 Å. The angle between those two bonds opens from 138° to 158°.", "By these energies the crystal can't form from O₂ at 1000 K and 1 bar (−1.10 eV for O), so, of the growths that its competing phases allow, the one that needs the least of that gas is taken, whether or not it is the best. These energies put the crystal 63 meV per atom above its competing phases of other formulas, so it is taken as level with them, which narrows the chemical potentials' range or fixes them.", "The following capture's numbers are only for information, and aren't settled, since the carrier is loosely trapped, and in GaN such a one's emission came out 0.8 eV too low. At a charge of 0 the defect can capture an electron from the conduction-band bottom, which frees 1.63 eV. The atoms then move, by 5.4 amu^½ Å in mass-weighted distance, and give 0.67 eV to phonons, so the emission peaks at 0.96 eV. Of that relaxation, 0.24 eV is the correction for the cell's size, mostly for the ions' polarisation beyond it. The motion and its forces are only those within the cell. By the forces that set off that motion, the phonons' mean energy is 62 meV, and so the Huang–Rhys factor is 11. That makes the band 0.48 eV wide at half its height in the cold, and 0.52 eV at 300 K. The two states' parabolas cross 0.35 eV up, which is the classical barrier to capture without light. Any error in HSE06's gap passes into these energies.", "The charge +1 would be stable if its energy weren't taken to move with the valence-band top from r²SCAN to HSE06. In our runs HSE06 gave about two thirds of such defects a positive charge, so any level near that band may be wrong, and +1 may be stable.", "With the Fermi level at the valence-band top, the formation energy is 3.43 eV at a charge of +1. By these runs that charge is never stable, and in a larger cell the defect may not keep it.", "No growth is in equilibrium with so unstable a crystal. Its own atoms' chemical potentials are on average 0.06 eV higher than those that are used, and one element's may be many times that, which would shift the formation energies, but not the levels. The supercell's shape and volume were held, and the strain around this Ge reaches its images, so the formation energies may be too high or too low.", "Only the nearest neighbours are listed, so longer bonds may be left out. HSE06 often makes so wide a gap too narrow, by a few tenths of an eV or, in the widest, by over 2 eV, so levels may lie further from one edge or both than is given, and one just inside the true gap may be missed. The edges' error also passes into the formation energies of charged states, and of those with a shallow or localised carrier.", "The remaining notes are on the crystal's structure and ground state.", "Another structure of this formula, one from the Materials Project in space group Pbcn, lies 63 meV per atom below the crystal."]}, "run_times": {"this_property": ["Our DFT code, r²SCAN single point (8 atoms, 80 k-points): 17 s on 4 vCPUs (AMD EPYC 7R43).", "Our DFT code, HSE06 single point (8 atoms, 80 k-points): 35 s on 16 vCPUs (AMD EPYC).", "Our DFT code, r²SCAN single point with band energies (8 atoms, 240 k-points, bands at 4 k-points): 17 s on 4 vCPUs (AMD EPYC).", "Our DFT code, r²SCAN DFPT Γ-point phonons, permittivity and Born charges with their ground state (8 atoms, 135 k-points, further k-points of its own for the field's response): 34 s on 16 vCPUs (AMD EPYC).", "pydefect, finite-size charge corrections, 14 runs: 2 to 5 s each on 4 vCPUs, summing to 34 s.", "Its runs, timed or not, include those on the perfect crystal, and any on an element, but not those behind its hull of competing phases."]}}